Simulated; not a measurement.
{"formula": "C16H12Br2CuN8", "space_group": "P-1", "property": "magnetic ground state among collinear orders", "method": {"name": "r²SCAN+rVV10", "program": "dft", "known_error": "On insulators without a U in our tests, it told rightly whether a magnet has a net moment or is an antiferromagnet in 124 of 135, missed measured ordered moments by 0.4 μB on average, and gave an order to 9 of 22 that really have none. Its competing phases and elements may have used any of our builds. Put on one zero, their energies agreed within 0.13 meV per atom in nine of ten, but about one magnetic run in fifty ended in another state."}, "notes": ["The moments are spins alone, and a site's is that within a sphere whose radius is about 0.4 of its atom's shortest bond.", "A label such as N2 counts that element's sites, in the structure's order.", "Without a U, the gap in r²SCAN+rVV10 of a compound with moments on an open d shell can be several times too narrow."], "caution": "Some of these results are doubtful; see the notes after them.", "structure": {"cell": {"a": 7.628, "b": 8.082, "c": 8.774, "alpha": 115.64, "beta": 105.42, "gamma": 101.81}, "sites": [["Cu", "1a", 0, 0, 0], ["C", "2i", 0.0987, 0.3045, 0.691], ["C", "2i", 0.221, 0.4021, 0.3604], ["C", "2i", 0.2316, 0.4781, 0.5413], ["C", "2i", 0.2551, 0.2746, 0.8018], ["C", "2i", 0.3085, 0.5257, 0.3075], ["C", "2i", 0.3227, 0.6782, 0.6762], ["C", "2i", 0.3998, 0.7238, 0.4407], ["C", "2i", 0.4049, 0.7991, 0.6208], ["N", "2i", 0.0698, 0.1527, 0.3768], ["N", "2i", 0.1182, 0.202, 0.2668], ["N", "2i", 0.1358, 0.3161, 0.5416], ["N", "2i", 0.3776, 0.2515, 0.891], ["H", "2i", 0.038, 0.8181, 0.3665], ["H", "2i", 0.0831, 0.4411, 0.7802], ["H", "2i", 0.3043, 0.469, 0.1696], ["H", "2i", 0.3303, 0.7348, 0.8156], ["H", "2i", 0.4687, 0.8247, 0.4048], ["H", "2i", 0.4786, 0.9557, 0.72], ["Br", "2i", 0.1397, 0.7831, 0.0615]], "relaxed_in": "r²SCAN+rVV10", "starting_structure": "a measured one from the Crystallography Open Database"}, "values": {"magnetic_order": "ferromagnetic", "kind_of_order_is_decided_in_this_method": false, "net_moment_μB_per_formula_unit": 1.0, "magnetisation_T": 0.027, "site_moments_μB": {"Cu": 0.56, "N2": 0.05, "Br": 0.1}, "list_of_orders": [{"order": "spins opposed in none of the Cu–Cu pairs at 7.63 Å, all at 8.08 Å and none at 8.77 Å", "energy_meV_per_magnetic_atom": -0.5}, {"order": "spins opposed in all of the Cu–Cu pairs at 7.63 Å, all at 8.08 Å and none at 8.77 Å", "energy_meV_per_magnetic_atom": -0.5}, {"order": "spins opposed in all of the Cu–Cu pairs at 7.63 Å, all at 8.08 Å and all at 8.77 Å", "energy_meV_per_magnetic_atom": -0.4}, {"order": "spins opposed in none of the Cu–Cu pairs at 7.63 Å, all at 8.08 Å and all at 8.77 Å", "energy_meV_per_magnetic_atom": -0.4}, {"order": "parallel spins", "energy_meV_per_magnetic_atom": 0}]}, "ground_state": {"method": "r²SCAN+rVV10", "program": "dft", "energy_above_hull_meV_per_atom": 325}, "notes_on_the_results": {"notes": ["By their coarse meshes of k-points, the list's energies can be several meV off.", "The magnetic order is undecided, since the lowest states are too close to rank with confidence. One of them has opposed spins and no net moment, and the values are for another. The spins lie 7.6 Å or more apart and hardly couple, so they would be paramagnetic at all but the lowest temperatures.", "No state is clearly lower than this one, of those found from nine collinear starts. The list's distances and energies, per Cu, are from rougher runs with fewer k-points, on the structure relaxed from parallel spins. With the full k-points, and relaxed only where that promised a gain, the best other state lies 0.5 meV per Cu lower. That is so slight that parallel spins are shown by convention. The gap depends on the order: in r²SCAN+rVV10 and on the same k-points, another state, with opposed spins and no net moment, has a gap that is 0.09 eV wider. The list leaves out further states, from −0.2 up."]}}